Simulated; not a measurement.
{"material": "amorphous Al₅₁La₃₆Zn₁₃ oxide", "family": "silicate glasses and oxynitrides", "design": {"base": "Al", "second": "La", "second_percent": 36, "third": "Zn", "third_percent": 13, "fourth": null, "fourth_percent": 0, "nitrogen": 0}, "nominal_atomic_percent": {"Al": 20.94, "La": 14.78, "O": 58.93, "Zn": 5.34}, "method": "One cell of this glass, which learned potentials quenched from the melt and DFT then relaxed. One cell's values scatter about the glass's. Springs kept the hot anions from pairing. So fast a quench leaves more disorder than a real glass has, and the composition may really crystallise or unmix. VASP then calculated the cells in r²SCAN+rVV10 at one k-point, without spin. A cell counts as relaxed if no force is over 0.15 eV/Å. A learned potential proposes how the ions follow a strain or a field, and directions in which it slides are pinned. That can leave one cell's modulus a fifth too high. The moduli are Voigt's averages, an upper bound. Neighbours are counted within 1.32 times the cation's usual distance to its three nearest anions, and their means are over the cations. The mean bond length averages each kind of bond's median. The formation energy is from the elements' crystals and molecules, whose runs had their own cutoff and k-meshes, with no correction. The electrons' responses are plain r²SCAN's. The spectrum is of independent electrons on a finer mesh, with the empty bands raised by HSE06's shift. Tauc's line is fitted where α is 30,000 to 200,000 per cm, and no gap is given where it ends well below the cells' lowest transitions. The index is at 633 nm, from ε∞ in a finite field, with that spectrum's dispersion.", "check_against_measurements": {"summary": "Against measurements on dense films and bulk glasses of oxides and oxynitrides, this method's mean error, and its root-mean-square error in a change, were: density 1% low and 5% (45 cases); Young's modulus 18% low and 21% (29 cases); index 1% high and 3% (34 cases); dielectric constant κ 3% low and 37% (76 cases); Tauc gap 13% low and 23% (31 cases, and 1 with no value). Over amorphous materials of all sorts, they were 1% high and 2% for 50 bond lengths, and 1% high and 13% for 53 coordination numbers. No formation energy or thermal conductivity was compared.", "properties": {"density": {"bar": "met", "least_change_taken_as_resolved": "12%"}, "Young's modulus": {"bar": "missed, with an error in a change of 21% (23% among films), against a bar of 11% and 64% for predicting no change", "least_change_taken_as_resolved": "26%"}, "refractive index": {"bar": "missed, with an error in a change of 4.1% among films, against a bar of 3.5% and 19% for predicting no change", "least_change_taken_as_resolved": "7%"}, "dielectric constant κ": {"bar": "missed, with an error in a change of 37% (45% among films), against a bar of 15% and 90% for predicting no change", "least_change_taken_as_resolved": "45%"}, "Tauc gap": {"bar": "missed, with an error in a change of 23%, against a bar of 9% and 39% for predicting no change", "least_change_taken_as_resolved": "26%"}, "mean bond length": {"bar": "missed, with an error in a change of 2.7% among films, against a bar of 2% and 22% for predicting no change", "least_change_taken_as_resolved": "4%"}, "mean coordination number": {"bar": "missed, with an error in a change of 13% (15% among films), against a bar of 10% and 69% for predicting no change", "least_change_taken_as_resolved": "17%"}}}, "known_limit": "In the comparison with measurements, five of nine films with much La or Zr had a calculated κ of 1.6 to 1.8 times the measured one, though two of LaLuO₃ had a third too little. So a rise in κ that comes from adding either may not be real.", "atoms_in_the_cell": {"Al": 21, "La": 15, "O": 60, "Zn": 6}, "density_g_per_cm3": 4.817, "youngs_modulus_gpa": 103.514, "mean_coordination": 5.143, "mean_bond_length_angstrom": 2.153, "formation_energy_ev_per_atom": -3.23, "bulk_modulus_gpa": 91.318, "shear_modulus_gpa": 39.477, "failures": [], "structure_from_the_learned_potential": {"cubic_cell_side_angstrom": 11.16, "positions_angstrom": {"Al": [[0.596, 2.976, 1.929], [9.684, 3.842, 6.638], [0.348, 9.159, 0.187], [5.0, 3.534, 10.231], [4.099, 6.246, 0.449], [10.574, 1.643, 8.39], [4.822, 7.097, 6.567], [0.658, 6.315, 1.158], [0.985, 10.432, 4.563], [7.253, 9.073, 7.28], [9.682, 5.26, 2.17], [0.163, 2.344, 4.295], [9.197, 7.287, 10.992], [6.184, 1.181, 0.593], [2.113, 6.747, 9.408], [0.043, 6.892, 4.383], [1.384, 4.902, 6.921], [6.335, 0.661, 8.744], [5.552, 10.132, 2.574], [6.632, 7.95, 1.471], [2.193, 1.901, 6.425]], "La": [[4.505, 10.397, 6.252], [1.634, 3.483, 9.996], [2.794, 8.408, 2.819], [5.84, 3.011, 5.629], [6.067, 4.694, 2.213], [7.83, 6.53, 4.95], [2.864, 5.107, 4.082], [6.64, 6.399, 9.19], [1.32, 10.29, 8.374], [4.46, 9.416, 10.031], [8.411, 3.254, 10.519], [8.841, 0.058, 2.815], [10.141, 6.754, 8.036], [3.392, 1.349, 3.274], [8.739, 10.481, 10.253]], "O": [[1.203, 1.679, 7.905], [10.401, 10.699, 4.515], [7.001, 6.761, 2.731], [8.45, 4.056, 1.878], [3.59, 10.548, 8.316], [7.915, 0.919, 0.806], [10.172, 3.421, 4.999], [9.981, 7.583, 5.725], [4.715, 7.603, 8.239], [3.587, 7.421, 5.359], [10.323, 11.093, 8.674], [6.383, 4.167, 9.34], [8.583, 5.17, 6.844], [9.81, 5.914, 3.775], [4.389, 10.187, 3.878], [3.306, 7.365, 10.525], [8.853, 5.879, 9.986], [8.117, 10.198, 6.27], [7.107, 4.418, 4.324], [10.016, 6.707, 1.235], [5.844, 6.539, 0.321], [1.167, 6.285, 2.975], [1.524, 3.189, 3.431], [1.752, 10.771, 2.93], [2.022, 10.058, 6.034], [7.188, 9.526, 2.602], [10.535, 1.962, 2.737], [1.075, 6.086, 5.687], [1.213, 8.021, 1.136], [1.076, 5.871, 10.575], [5.014, 8.905, 1.396], [3.751, 1.407, 5.7], [5.962, 2.909, 0.435], [8.215, 7.938, 8.151], [3.839, 6.213, 2.196], [7.715, 1.599, 4.477], [2.397, 5.368, 8.3], [1.643, 2.072, 0.869], [11.056, 4.408, 7.627], [2.415, 3.666, 6.246], [11.157, 4.498, 1.39], [9.382, 2.207, 7.216], [10.462, 10.411, 0.939], [0.908, 8.523, 4.352], [7.785, 8.295, 0.11], [5.46, 0.512, 10.299], [3.881, 2.941, 8.988], [6.479, 10.028, 8.542], [1.146, 1.203, 5.149], [5.311, 0.615, 1.989], [10.37, 8.391, 10.205], [4.536, 3.433, 3.675], [10.571, 2.587, 9.878], [5.128, 5.323, 6.542], [7.837, 1.324, 9.33], [6.234, 8.134, 6.141], [1.664, 10.202, 10.733], [1.352, 7.825, 8.186], [3.853, 4.601, 11.049], [6.172, 1.142, 7.061]], "Zn": [[8.141, 0.961, 6.327], [1.032, 0.25, 1.134], [8.577, 3.2, 3.765], [1.917, 8.022, 6.18], [9.655, 9.383, 5.569], [4.027, 4.373, 7.766]]}}, "structure_relaxed_by_dft": {"cubic_cell_side_angstrom": 11.133, "positions_angstrom": {"Al": [[0.587, 2.981, 1.924], [9.647, 3.845, 6.644], [0.36, 9.132, 0.192], [4.977, 3.525, 10.196], [4.094, 6.24, 0.458], [10.54, 1.624, 8.356], [4.782, 7.052, 6.545], [0.67, 6.308, 1.154], [0.984, 10.419, 4.55], [7.244, 9.042, 7.27], [9.648, 5.261, 2.145], [0.17, 2.36, 4.299], [9.167, 7.28, 10.97], [6.18, 1.184, 0.596], [2.137, 6.734, 9.375], [0.052, 6.863, 4.375], [1.377, 4.873, 6.91], [6.294, 0.651, 8.721], [5.539, 10.12, 2.572], [6.619, 7.945, 1.464], [2.2, 1.874, 6.406]], "La": [[4.508, 10.362, 6.246], [1.61, 3.487, 9.979], [2.802, 8.391, 2.847], [5.828, 3.005, 5.611], [6.054, 4.677, 2.197], [7.826, 6.512, 4.929], [2.878, 5.101, 4.09], [6.623, 6.394, 9.144], [1.313, 10.258, 8.35], [4.414, 9.405, 10.025], [8.397, 3.254, 10.478], [8.834, 0.052, 2.802], [10.137, 6.733, 8.044], [3.376, 1.354, 3.268], [8.716, 10.449, 10.224]], "O": [[1.182, 1.658, 7.866], [10.372, 10.701, 4.527], [7.013, 6.741, 2.706], [8.429, 4.052, 1.832], [3.572, 10.56, 8.298], [7.907, 0.914, 0.812], [10.166, 3.439, 5.016], [9.963, 7.555, 5.728], [4.63, 7.55, 8.217], [3.575, 7.414, 5.32], [10.281, 11.042, 8.611], [6.333, 4.168, 9.272], [8.54, 5.171, 6.866], [9.798, 5.897, 3.757], [4.383, 10.164, 3.878], [3.29, 7.358, 10.527], [8.814, 5.851, 9.992], [8.07, 10.16, 6.232], [7.118, 4.396, 4.308], [9.998, 6.722, 1.24], [5.836, 6.543, 0.306], [1.184, 6.271, 2.974], [1.523, 3.199, 3.419], [1.751, 10.735, 2.915], [2.022, 10.039, 6.013], [7.169, 9.497, 2.589], [10.488, 1.991, 2.748], [1.072, 6.067, 5.69], [1.224, 8.007, 1.151], [1.076, 5.866, 10.535], [4.992, 8.896, 1.39], [3.757, 1.395, 5.68], [5.964, 2.909, 0.41], [8.223, 7.958, 8.181], [3.861, 6.195, 2.208], [7.708, 1.582, 4.449], [2.398, 5.35, 8.277], [1.642, 2.081, 0.868], [11.024, 4.397, 7.642], [2.409, 3.639, 6.236], [0.001, 4.506, 1.375], [9.337, 2.212, 7.209], [10.446, 10.391, 0.927], [0.876, 8.51, 4.34], [7.761, 8.3, 0.101], [5.453, 0.486, 10.293], [3.847, 2.894, 8.984], [6.416, 9.99, 8.496], [1.169, 1.197, 5.109], [5.3, 0.627, 1.99], [10.355, 8.365, 10.182], [4.528, 3.428, 3.648], [10.539, 2.54, 9.862], [5.063, 5.276, 6.476], [7.799, 1.311, 9.305], [6.232, 8.055, 6.171], [1.685, 10.161, 10.698], [1.352, 7.809, 8.167], [3.845, 4.598, 11.022], [6.163, 1.137, 7.037]], "Zn": [[8.122, 0.952, 6.303], [1.053, 0.252, 1.111], [8.586, 3.184, 3.735], [1.893, 7.997, 6.164], [9.655, 9.369, 5.589], [4.001, 4.324, 7.747]]}}, "run_times": ["melt and quench on the learned potential PET-MAD-S 1.6 (with VASP's single points, to correct its pressure), 6 runs (100 to 102 atoms): 4,861 to 9,520 s each on 4 vCPUs (AMD EPYC, Intel Xeon).", "r²SCAN+rVV10 relaxation in VASP, 6 runs (100 to 102 atoms): 621 to 2,802 s each on 16 vCPUs (AMD EPYC, Intel Xeon).", "r²SCAN response to a field in VASP, 4 runs (100 to 102 atoms): 1,791 to 4,669 s each on 16 vCPUs (AMD EPYC, Intel Xeon).", "r²SCAN+rVV10 force constants in VASP, 4 runs (100 to 102 atoms): 1,702 to 2,348 s each on 16 vCPUs (AMD EPYC, Intel Xeon).", "r²SCAN+rVV10 elastic constants in VASP, 5 runs (100 to 102 atoms): 2,816 to 4,461 s each on 16 vCPUs (AMD EPYC, Intel Xeon).", "HSE06 levels in VASP, 4 runs (100 to 102 atoms): 283 to 1,061 s each on 16 vCPUs (AMD EPYC, Intel Xeon).", "r²SCAN optical spectrum in VASP, 4 runs (100 to 102 atoms): 846 to 1,370 s each on 16 vCPUs (AMD EPYC, Intel Xeon).", "r²SCAN+rVV10 elastic constants in VASP, with no result: 3,131 s on 16 vCPUs (AMD EPYC)."]}